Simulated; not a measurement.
{"formula": "BaIrZnIn2", "space_group": "P4/mmm", "property": "orbital make-up of the electronic states", "method": {"name": "r²SCAN, with Löwdin's projections of the states", "program": "our DFT code", "known_error": "In our tests on 61 crystals, our DFT code and VASP agreed within 0.05 eV on a centre and 1 point on a share nine times in ten, but another choice of orbitals often changes a share by 10 to 60% of itself, and typically moves a centre by 0.1 eV, or by 0.3 for an early metal's d and 0.7 for a metal's p."}, "notes": ["Our DFT code projects the states on free atoms' orbitals, made orthogonal by Löwdin's method, and our own script averages over energy, so counts and shares are approximate.", "A shell's centre is the mean energy of the middle 80% of its filled states, over all its element's atoms, and its marks are the means around their 10% and 90% points. Its count includes its share of the bonds, so a formally empty shell has one too.", "In our tests against measurement (in arXiv:1505.05245 and arXiv:2007.11150), r²SCAN put the d states of Zn and Cd 1.6 to 3.2 eV too high.", "Energies are from the Fermi level, and states are counted down to −12 eV, or −17 for Ba 5p, Zn 3d, In 5s and In 5p. A shell may have gaps between its marks, so its centre is a mean and needn't be a level. Weight in a distant band can pull a mark far out, and the centre too.", "Densities of states are of both spins, and are converged to about 5%, except beside narrow peaks and in dips. Those at the Fermi level are averaged over about 0.1 eV, so beside a steep edge they take in its tail.", "The rest of the states lies in shells that aren't named, such as most elements' outer s, or in no orbital, as between the atoms. Most metals' empty p shells aren't projected on, so their neighbours' counts and shares take in part of that weight.", "The empty d shell of Ba is projected on for the shares, and not for the counts.", "The d shell of Ba is wide enough to take in part of the neighbours' states, so its weight at the Fermi level can be too high.", "These states are calculated without spin–orbit coupling, which would split Ba 5p, In 5p and Ir 5d."], "caution": "The crystal's structure or ground state is in some doubt; see the notes after the results.", "structure": {"cell": {"a": 5.152, "c": 4.98}, "sites": [["Ba", "1a", 0, 0, 0], ["Ir", "1d", 0.5, 0.5, 0.5], ["Zn", "1c", 0.5, 0.5, 0], ["In", "2e", 0, 0.5, 0.5]], "relaxed_in": "r²SCAN", "starting_structure": "a calculated one from the Alexandria database"}, "values": {"filled_shells": {"Ba 5p": {"electrons_per_atom": 5.9, "centre_eV": -14.37, "lower_mark_eV": -14.6, "upper_mark_eV": -14.2}, "Ir 5d": {"electrons_per_atom": 8.2, "centre_eV": -3.03, "lower_mark_eV": -4.6, "upper_mark_eV": -1.8}, "Zn 3d": {"electrons_per_atom": 10.0, "centre_eV": -7.2, "lower_mark_eV": -7.4, "upper_mark_eV": -7.0}, "In 5s": {"electrons_per_atom": 1.4, "centre_eV": -5.84, "lower_mark_eV": -7.8, "upper_mark_eV": -3.4}, "In 5p": {"electrons_per_atom": 2.4, "centre_eV": -2.73, "lower_mark_eV": -7.0, "upper_mark_eV": -0.5}}, "states_at_the_fermi_level_per_eV_per_atom": 0.6, "mean_states_per_eV_per_atom_in_ranges_from_the_fermi_level": {"−1.5 to 0 eV": 0.35, "−0.3 to 0 eV": 0.56, "0 to 0.3 eV": 0.52, "0 to 1.5 eV": 0.49}, "shares_at_the_fermi_level_percent": {"Ba 5d": 43, "In 5p": 27, "Ir 5d": 22, "In 5s": 1, "the rest": 7}, "states_at_the_fermi_level_per_eV_per_atom_of_its_element": {"Ba 5d": 1.29, "Ir 5d": 0.65, "Zn 3d": 0.007, "In 5s": 0.02, "In 5p": 0.41}}, "ground_state": {"method": "r²SCAN", "program": "our DFT code", "energy_above_hull_meV_per_atom": 63, "magnetic_order": "ferromagnetic", "kind_of_order_is_decided_in_this_method": false}, "notes_on_the_results": {"notes": ["Within 1.5 eV of the Fermi level the density of states, per eV and atom and averaged over about 0.1 eV, is highest (0.63) at −0.05 eV. It stays above half of that from −0.38 to +0.33 eV. Within 1.5 eV of the Fermi level it is lowest (0.19) at −0.70 eV.", "The remaining notes are on the crystal's structure and ground state.", "The magnetic order is undecided, since the lowest states are too close to rank with confidence. DFT often gives a metal weak moments that the real one lacks, so this one's may not be real."]}, "run_times": {"this_property": ["Our DFT code, r²SCAN single point with density of states, 4 runs (5 atoms, 13×13×13 k-mesh for the density of states, spin-polarised): from 21 s (7×7×7 k-mesh) to 46 s (11×11×11 k-mesh) on 16 vCPUs (AMD EPYC), summing to 2.3 min.", "Of these, the runs added for the analysis of the shells (methods run: r²SCAN) used 19 vCPU-minutes.", "Of these, the runs added for the analysis of the Fermi level (methods run: r²SCAN) used 18 vCPU-minutes.", "A calculation may also rest on runs that weren't added for it."]}}